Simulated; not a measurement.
{"property": "hyperfine couplings of a paramagnetic defect, as ESR and ENDOR would see them", "host": "α-Al₂O₃", "formula": "Al2O3", "defect": "N on a site of O", "symbol": "N_O", "charge": 2, "spin_S": "1/2", "method": "Every coupling is calculated by DFT, and not measured, in the plane-wave PAW program VASP 6.6.1 (a patched build), with the tensors as in Szász, Hornos, Marsman and Gali (Phys. Rev. B 88, 075202). Each is under its method's name: the screened hybrid HSE06; DD-PBE0, an unscreened hybrid with a share of 1/ε∞ = 0.322 of exact exchange (with ε∞ from r²SCAN in our DFT code); the meta-GGA r²SCAN; or the GGA PBEsol. With less exact exchange a trapped carrier tends to spread further. The cell has 190 sites, on r²SCAN's lattice from our DFT code, with the Γ point alone, a cutoff of 400 eV and the PAW files Al_GW, N and O. The starting structure and the spin came from an earlier search over sites, shapes and spins, in r²SCAN and HSE06 in our DFT code. HSE06 relaxed it at that spin, aiming at forces under 0.05 eV/Å. Each method was then made self-consistent at that one structure and spin, from HSE06's orbitals. The contact term includes VASP's perturbative term for the core's polarisation at N and O, which VASP finds with a GGA's potential in every method. It leaves out the frozen core's polarisation at Al. The calculation is scalar-relativistic, with no spin–orbit coupling, and so has no g shift and no orbital term. It has no vibrations either. Nuclear spins, moments and abundances are from EasySpin's table, after Stone (IAEA INDC(NDS)-0658 and 0650).", "lab_check": "For nuclei other than transition-metal guests' own, the method passed its check against 73 measured couplings of 45 centres: HSE06's median error in a coupling's size was 7%, with 65 within 30%. DD-PBE0's was 7%, r²SCAN's 10% and PBEsol's 19%. HSE06's median error in 16 measured quadrupole couplings' sizes was 8%, and 58 of 71 centres had the point group of their source's model. Signs weren't checked, and many of the measured values were read from abstracts or from others' tables. Another 8 measured centres have no finished calculation.", "known_error": "In tests in HSE06 on a few centres, the largest coupling of the atom with the most spin changed by up to 7% in a cell twice as large (5 centres, in SiC, AlN, Si₃N₄ and HfO₂), by up to 3% with a higher cutoff and finer grids (9 centres), and by under 1% when relaxed further (10). In the first two of those tests, weaker couplings changed by up to 11% and 6%. All of those were at the Γ point. For five more centres in smaller cells of InGaZnO₄, In₂O₃ and ZnO, three of them at a mean-value point, the higher cutoff and finer grids changed none by over 4%. In narrower gaps the spin reaches further, and the errors are larger: for Se⁺ in Si, in PBEsol, 512 sites on a mesh changed the nearest Si's coupling by about 20%, and a weaker one by over a factor of two. Each PAW file was tested on a few small radicals or free ions, against all-electron X2C in PySCF in the same functional, with the coupling's operator by our own code. Each isotope below has VASP's error in a for the worst test with s-like spin, and for the worst with pure p or d spin, whose a comes from polarisation alone, where there was such a test. Those errors are percentages of the all-electron HSE06 value, and a positive one lies on the side away from zero. With p or d spin, much of r²SCAN's and PBEsol's difference from HSE06 in a is this error in the core's treatment, so b and the atoms' spins compare the functionals more fairly. The field gradients weren't tested in that way. Quadrupole couplings of B, Zn, Ga, Ge and In may be somewhat off. Searching 61 defects again, with three times the random moves, found a lower state at 7 of their 183 stable charges (4%).", "definitions": "Couplings are for H = S·A·I, with the state's whole spin S, and include the sign of the isotope's magnetic moment. The isotropic part a is the contact term. The axial part b is half of the dipolar principal value of largest size, so an axial tensor has a + 2b along its axis and a − b across it. At g = 2, 28.0 MHz splits a line by 1 mT. Vzz is the electric field gradient's principal value of largest size, and η is |Vxx − Vyy|/|Vzz|. In the methods other than HSE06, b and Vzz are from the principal values whose axes lie nearest to HSE06's. An atom's spin is the net spin, in electrons, of all the space that is nearer to it than to any other atom, so a vacancy's is shared among its neighbours. The parts by angular momentum are those within its PAW sphere, which misses much of a diffuse orbital and can take in some of a neighbour's. Places are in Å from the defect's middle. They and the axes are in the Cartesian frame of the primitive cell below. A small v is a vacancy.", "notes": ["The quadrupole coupling of Al may be somewhat too small, through its PAW file."], "structure_in_HSE06": {"in_words": "One N lies 0.64 Å from a 4-fold site of O, with 1 O at 1.44 Å and 3 Al at 1.96 to 2.11 Å. Of the host's other atoms, these have drawn apart: O–Al from 1.97 to 2.87 Å.", "atoms_as_element_x_y_z_spin": ["N 0.00 0.00 0.00 0.73", "O -0.89 0.09 1.13 0.06", "Al -0.53 -1.29 -1.37 0.00", "Al -0.33 1.84 0.87 0.01", "Al 2.04 0.21 0.49 0.00", "O 1.28 -1.07 1.73 0.08", "O -1.86 1.61 -0.52 0.05", "O -2.17 -1.30 -0.53 0.00"]}, "spin_on_all_atoms_by_element": {"HSE06": {"Al": 0.03, "N": 0.73, "O": 0.24}, "DD-PBE0": {"Al": 0.02, "N": 0.75, "O": 0.23}, "r²SCAN": {"Al": 0.02, "N": 0.7, "O": 0.28}, "PBEsol": {"Al": 0.03, "N": 0.63, "O": 0.34}}, "isotopes": {"¹⁴N": {"I": "1", "γ/2π_MHz/T": 3.078, "Q_barn": 0.02044, "natural_abundance_percent": 99.632, "tests_on_radicals": {"with s-like spin": {"all_electron_a_in_HSE06_MHz": 127, "VASP's_error_percent": {"HSE06": 2, "r²SCAN": 13, "PBEsol": 5}}, "with pure p spin": {"all_electron_a_in_HSE06_MHz": 26.2, "VASP's_error_percent": {"HSE06": 6, "r²SCAN": 67, "PBEsol": 22}}, "VASP's_error_in_b_in_HSE06_percent": 3}}, "¹⁷O": {"I": "5/2", "γ/2π_MHz/T": -5.774, "Q_barn": -0.0256, "natural_abundance_percent": 0.038, "tests_on_radicals": {"with s-like spin": {"all_electron_a_in_HSE06_MHz": -275, "VASP's_error_percent": {"HSE06": 3, "r²SCAN": 15, "PBEsol": 6}}, "with pure p spin": {"all_electron_a_in_HSE06_MHz": -58.8, "VASP's_error_percent": {"HSE06": 5, "r²SCAN": 69, "PBEsol": 19}}, "VASP's_error_in_b_in_HSE06_percent": 2}}, "²⁷Al": {"I": "5/2", "γ/2π_MHz/T": 11.103, "Q_barn": 0.1466, "natural_abundance_percent": 100.0, "tests_on_radicals": {"with s-like spin": {"all_electron_a_in_HSE06_MHz": 640, "VASP's_error_percent": {"HSE06": -1, "r²SCAN": -5, "PBEsol": 0}}, "with pure p spin": {"all_electron_a_in_HSE06_MHz": -118, "VASP's_error_percent": {"HSE06": 4, "r²SCAN": 11, "PBEsol": -4}}, "VASP's_error_in_b_in_HSE06_percent": 0}}}, "about_the_shells": "No symmetry was imposed on the runs. The approximate point group has those of the crystal's operations that keep the nearby atoms within 0.07 Å (0.2 Å in a flexible network, if its bonds match), and the main spins and their couplings within 15%, in HSE06 or on a mesh if one was run. Spins and tensors are averaged over it, since the supercell and its k-point often have less symmetry than the defect. Where they split like nuclei by more than that, the group found is too low. A shell is the nuclei of one element that lie about as far from the defect's middle and whose principal values match within about 5% of the largest, by symmetry or by chance. Its values are their mean, and its place, neighbours and axis are those of one of them. Only the defect's own atoms, those with the most spin and the most strongly coupled are given, and none that lies nearly as close to the defect's image in the next cell. The values are for one frozen structure, whose spin can be gathered on fewer atoms than ESR finds. A real centre that hops or tunnels between like distortions shows their average, and one on another of the host's sites may differ.", "approximate_point_group": "C1", "shells": [{"nucleus": "¹⁴N", "count": 1, "role": "the defect's own and the one with the most spin in HSE06", "place_Å": "0.00 0.00 0.00", "neighbours": "1 O at 1.44 Å and 3 Al at 1.96 to 2.11 Å", "spin_on_each_atom": {"HSE06": 0.73, "DD-PBE0": 0.751, "r²SCAN": 0.702, "PBEsol": 0.628}, "spin_in_its_sphere_in_HSE06": {"s": 0.021, "p": 0.511}, "isotropic_a_MHz": {"HSE06": 31.1, "DD-PBE0": 33.8, "r²SCAN": 54.0, "PBEsol": 21.2}, "core's_part_of_a_in_HSE06_MHz": -39.2, "axial_b_MHz": {"HSE06": 39.4, "DD-PBE0": 40.4, "r²SCAN": 39.1, "PBEsol": 33.7}, "principal_values_in_HSE06_MHz": [110, -8.69, -7.99], "axis_of_b_in_HSE06": "-0.56 0.70 -0.45", "quadrupole_coupling_eQVzz/h_MHz": {"HSE06": -7.69, "DD-PBE0": -7.82, "r²SCAN": -7.63, "PBEsol": -6.98}, "η_in_HSE06": 0.54}, {"nucleus": "¹⁷O", "count": 1, "place_Å": "1.28 -1.07 1.73", "from_the_nearest_atom_with_the_most_spin_Å": 2.41, "neighbours": "4 Al at 1.85 to 2.01 Å", "spin_on_each_atom": {"HSE06": 0.08, "DD-PBE0": 0.073, "r²SCAN": 0.09, "PBEsol": 0.106}, "spin_in_its_sphere_in_HSE06": {"s": 0.002, "p": 0.07}, "isotropic_a_MHz": {"HSE06": -15.2, "DD-PBE0": -16.5, "r²SCAN": -19.0, "PBEsol": -9.88}, "core's_part_of_a_in_HSE06_MHz": 11.6, "axial_b_MHz": {"HSE06": -14.4, "DD-PBE0": -13.4, "r²SCAN": -16.1, "PBEsol": -17.7}, "principal_values_in_HSE06_MHz": [-44.0, -0.89, -0.82], "axis_of_b_in_HSE06": "0.34 -0.43 0.84", "quadrupole_coupling_eQVzz/h_MHz": {"HSE06": 2.22, "DD-PBE0": 2.31, "r²SCAN": 2.04, "PBEsol": 1.83}, "η_in_HSE06": 0.12}, {"nucleus": "¹⁷O", "count": 1, "place_Å": "-0.89 0.09 1.13", "from_the_nearest_atom_with_the_most_spin_Å": 1.44, "neighbours": "1 N at 1.44 Å and 3 Al at 1.86 to 2.15 Å", "spin_on_each_atom": {"HSE06": 0.06, "DD-PBE0": 0.057, "r²SCAN": 0.061, "PBEsol": 0.064}, "spin_in_its_sphere_in_HSE06": {"s": 0.001, "p": 0.04}, "isotropic_a_MHz": {"HSE06": -6.33, "DD-PBE0": -7.3, "r²SCAN": -12.9, "PBEsol": -2.09}, "core's_part_of_a_in_HSE06_MHz": 7.67, "axial_b_MHz": {"HSE06": -13.7, "DD-PBE0": -13.7, "r²SCAN": -12.8, "PBEsol": -13.0}, "principal_values_in_HSE06_MHz": [-33.7, 9.78, 4.98], "axis_of_b_in_HSE06": "-0.41 0.75 -0.52", "quadrupole_coupling_eQVzz/h_MHz": {"HSE06": -13.3, "DD-PBE0": -13.5, "r²SCAN": -13.3, "PBEsol": -12.4}, "η_in_HSE06": 0.37}, {"nucleus": "¹⁷O", "count": 1, "place_Å": "-1.86 1.61 -0.52", "from_the_nearest_atom_with_the_most_spin_Å": 2.52, "neighbours": "4 Al at 1.88 to 2.08 Å", "spin_on_each_atom": {"HSE06": 0.045, "DD-PBE0": 0.043, "r²SCAN": 0.049, "PBEsol": 0.055}, "spin_in_its_sphere_in_HSE06": {"s": 0.001, "p": 0.038}, "isotropic_a_MHz": {"HSE06": -7.14, "DD-PBE0": -7.83, "r²SCAN": -10.0, "PBEsol": -4.64}, "core's_part_of_a_in_HSE06_MHz": 6.3, "axial_b_MHz": {"HSE06": -8.0, "DD-PBE0": -7.72, "r²SCAN": -8.61, "PBEsol": -8.98}, "principal_values_in_HSE06_MHz": [-23.1, 0.95, 0.78], "axis_of_b_in_HSE06": "0.84 -0.48 -0.24", "quadrupole_coupling_eQVzz/h_MHz": {"HSE06": 2.32, "DD-PBE0": 2.32, "r²SCAN": 2.22, "PBEsol": 2.15}, "η_in_HSE06": 0.27}, {"nucleus": "²⁷Al", "count": 1, "place_Å": "-0.53 -1.29 -1.37", "from_the_nearest_atom_with_the_most_spin_Å": 1.96, "neighbours": "5 O at 1.85 to 1.99 Å and 1 N at 1.96 Å", "spin_on_each_atom": {"HSE06": -0.004, "DD-PBE0": -0.004, "r²SCAN": -0.005, "PBEsol": -0.003}, "spin_in_its_sphere_in_HSE06": {"s": -0.002, "p": -0.004}, "isotropic_a_MHz": {"HSE06": -20.0, "DD-PBE0": -20.9, "r²SCAN": -20.8, "PBEsol": -17.3}, "axial_b_MHz": {"HSE06": 0.55, "DD-PBE0": 0.52, "r²SCAN": 0.39, "PBEsol": 0.52}, "principal_values_in_HSE06_MHz": [-20.6, -20.4, -18.9], "axis_of_b_in_HSE06": "0.13 0.60 0.79", "quadrupole_coupling_eQVzz/h_MHz": {"HSE06": 4.33, "DD-PBE0": 4.34, "r²SCAN": 4.21, "PBEsol": 4.38}, "η_in_HSE06": 0.75}, {"nucleus": "²⁷Al", "count": 1, "place_Å": "2.04 0.21 0.49", "from_the_nearest_atom_with_the_most_spin_Å": 2.11, "neighbours": "5 O at 1.83 to 1.96 Å and 1 N at 2.11 Å", "spin_on_each_atom": {"HSE06": 0.004, "DD-PBE0": 0.004, "r²SCAN": 0.003, "PBEsol": 0.005}, "spin_in_its_sphere_in_HSE06": {"s": -0.002, "p": 0.001, "d": 0.003}, "isotropic_a_MHz": {"HSE06": -15.8, "DD-PBE0": -15.8, "r²SCAN": -16.1, "PBEsol": -12.0}, "axial_b_MHz": {"HSE06": 2.42, "DD-PBE0": 2.49, "r²SCAN": 2.13, "PBEsol": 2.1}, "principal_values_in_HSE06_MHz": [-18.3, -18.1, -10.9], "axis_of_b_in_HSE06": "0.92 0.03 0.38", "quadrupole_coupling_eQVzz/h_MHz": {"HSE06": 4.95, "DD-PBE0": 5.1, "r²SCAN": 4.53, "PBEsol": 4.22}, "η_in_HSE06": 0.56}, {"nucleus": "²⁷Al", "count": 1, "place_Å": "-0.35 -1.25 2.57", "from_the_nearest_atom_with_the_most_spin_Å": 2.88, "neighbours": "6 O at 1.84 to 2.04 Å", "spin_on_each_atom": {"HSE06": 0.008, "DD-PBE0": 0.008, "r²SCAN": 0.008, "PBEsol": 0.009}, "spin_in_its_sphere_in_HSE06": {"s": 0.002, "p": 0.003, "d": 0.002}, "isotropic_a_MHz": {"HSE06": 13.4, "DD-PBE0": 12.9, "r²SCAN": 14.3, "PBEsol": 15.8}, "axial_b_MHz": {"HSE06": 2.08, "DD-PBE0": 2.04, "r²SCAN": 2.07, "PBEsol": 2.11}, "principal_values_in_HSE06_MHz": [17.5, 11.7, 10.9], "axis_of_b_in_HSE06": "0.16 -0.63 0.76", "quadrupole_coupling_eQVzz/h_MHz": {"HSE06": 6.28, "DD-PBE0": 6.36, "r²SCAN": 5.91, "PBEsol": 5.87}, "η_in_HSE06": 0.44}, {"nucleus": "²⁷Al", "count": 1, "place_Å": "-0.33 1.84 0.87", "from_the_nearest_atom_with_the_most_spin_Å": 2.06, "neighbours": "5 O at 1.75 to 2.08 Å and 1 N at 2.06 Å", "spin_on_each_atom": {"HSE06": 0.007, "DD-PBE0": 0.007, "r²SCAN": 0.006, "PBEsol": 0.007}, "spin_in_its_sphere_in_HSE06": {"s": -0.001, "d": 0.004}, "isotropic_a_MHz": {"HSE06": -11.7, "DD-PBE0": -12.4, "r²SCAN": -10.7, "PBEsol": -6.98}, "axial_b_MHz": {"HSE06": 1.77, "DD-PBE0": 1.82, "r²SCAN": 1.59, "PBEsol": 1.55}, "principal_values_in_HSE06_MHz": [-13.7, -13.2, -8.14], "axis_of_b_in_HSE06": "-0.34 0.74 0.58", "quadrupole_coupling_eQVzz/h_MHz": {"HSE06": 5.65, "DD-PBE0": 5.66, "r²SCAN": 5.53, "PBEsol": 5.63}, "η_in_HSE06": 0.79}], "agreement_between_methods": {"about": "Each is against HSE06. The overlap is 1 − Σ|s − s′|/Σ(|s| + |s′|) over all atoms, and is 1 where their spins are the same. The counts and the mean are over the shells above that have a principal value of 5 MHz or more in HSE06, and the mean is of the changes' sizes, in the principal value whose axis lies nearest to that of HSE06's largest.", "DD-PBE0": {"overlap_of_the_atoms'_spins": 0.98, "shells_with_the_same_sign_of_a": "8 of 8", "same_strongest_shell": true, "mean_change_in_the_largest_principal_value_percent": 3}, "r²SCAN": {"overlap_of_the_atoms'_spins": 0.97, "shells_with_the_same_sign_of_a": "8 of 8", "same_strongest_shell": true, "mean_change_in_the_largest_principal_value_percent": 11}, "PBEsol": {"overlap_of_the_atoms'_spins": 0.9, "shells_with_the_same_sign_of_a": "8 of 8", "same_strongest_shell": true, "mean_change_in_the_largest_principal_value_percent": 16}}, "host_crystal": {"space_group": "R-3c", "primitive_cell_Å": ["-4.7596 0.0000 0.0000", "2.3798 -4.1219 0.0000", "-2.3798 1.3740 4.3321"], "supercell_matrix": [[-2, -3, -1], [0, 2, -1], [3, 0, -1]], "nearest_image_Å": 12.7}, "run_times": ["a rough start in PBEsol or PBEsol+U, an HSE06 relaxation, and the couplings in HSE06 and then in the three other methods, in VASP (190 atoms): 5,597 s on 16 vCPUs (AMD EPYC)."]}